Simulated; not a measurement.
{"formula": "RbUO3F", "space_group": "P2_1/m", "property": "relaxed structure and formation energy", "method": {"name": "r²SCAN", "program": "dft", "known_error": "On compounds of Pa to Cm in our tests, with or without rVV10, it missed over 50 measured formation enthalpies by 0.07 to 0.08 eV per atom and 147 volumes by 2.2% on average. Its competing phases and elements may have used any of our builds. Put on one zero, their energies agreed within 0.13 meV per atom in nine of ten, but about one magnetic run in fifty ended in another state."}, "notes": ["The values with spin–orbit coupling rest on a further run, with no atom moved. All the others leave it out. With Pa to Cm we haven't tested the coupling's effect on the formation energy against measurement, and it can differ much between functionals and between programs.", "The hull is built from a list of measured and predicted phases of these elements, in the same method. Most of those were relaxed by a learned potential and then loosely by DFT, which in a few left the potential's cell as it was.", "In our tests the cohesive energies of Th to Cm missed by up to 1 eV per atom.", "A label such as O1 counts that element's sites, in the structure's order.", "The formation energy is relative to bcc Rb, α-U, O₂ molecules and F₂ molecules.", "Our list of phases has no other structure of this formula, so none was compared.", "Uranium has no stable isotope, so this crystal is radioactive.", "Where empty 5f levels set the gap, that in r²SCAN can be far narrower than a hybrid functional's, and we haven't tested it against measurement.", "With spin–orbit coupling a gap in r²SCAN is usually too narrow, so it needn't be nearer the real one than the gap without."], "caution": "Some of these results are doubtful; see the notes after them.", "values": {"formation_energy_eV_per_atom": -3.215, "energy_above_hull_meV_per_atom": 0, "cohesive_energy_eV_per_atom": 5.82, "band_gap_eV": 2.33, "gap_is_direct": false, "least_direct_gap_eV": 2.36, "density_g_per_cm3": 6.48, "volume_Å3_per_atom": 16.68, "magnetic_order": "none", "formation_energy_with_spin_orbit_eV_per_atom": -3.239, "band_gap_with_spin_orbit_eV": 1.87, "least_direct_gap_with_spin_orbit_eV": 1.88, "dimensions_of_bonding": 3, "is_polar": false, "nearest_neighbours_Å": {"U–O": 1.84, "U–F": 2.44, "Rb–O": 2.84}, "neighbours": {"Rb": "6 O (3 at 2.84, 2 at 2.87 and 1 at 2.89 Å) and 1 F at 2.89 Å [1 more O at 3.27 Å]", "U": "5 O (2 at 1.84, 1 at 2.26 and 2 at 2.28 Å, the nearest two 176° apart) and 3 F (1 at 2.44 and 2 at 2.59 Å)", "O1": "1 U at 1.84 Å and 3 Rb (1 at 2.84 and 2 at 2.87 Å)", "O2": "1 U at 1.84 Å and 3 Rb (2 at 2.84 and 1 at 2.89 Å)", "O3": "3 U (1 at 2.26 and 2 at 2.28 Å)", "F": "3 U (1 at 2.44 and 2 at 2.59 Å) and 1 Rb at 2.89 Å"}, "shortest_distances_of_other_pairs_Å": {"U–U": 3.78}, "lowest_mixture_of_other_formulas": [{"formula": "Rb2U2O7", "space_group": "Imma", "share_of_atoms": 0.367, "formation_energy_eV_per_atom": -3.064, "structure_is_by_analogy": true}, {"formula": "Rb3UO2F5", "space_group": "I4_1/a", "share_of_atoms": 0.367, "formation_energy_eV_per_atom": -3.304, "structure_is_by_analogy": true}, {"formula": "UO3", "space_group": "I4/mmm", "share_of_atoms": 0.267, "formation_energy_eV_per_atom": -3.24, "structure_is_from": "our own calculations"}], "energy_above_that_mixture_meV_per_atom": -17}, "structure": {"cell": {"a": 7.26, "b": 4.142, "c": 8.306, "beta": 126.73}, "sites": [["Rb", "2e", 0.2418, 0.25, 0.2552], ["U", "2e", 0.2784, 0.25, 0.7746], ["O", "2e", 0.0854, 0.25, 0.8494], ["O", "2e", 0.4522, 0.25, 0.6799], ["O", "2e", 0.5694, 0.25, 0.106], ["F", "2e", 0.978, 0.25, 0.4121]], "relaxed_in": "r²SCAN", "before_relaxation": {"source": "a calculated one, made by putting other elements into a structure from the Materials Project or the Crystallography Open Database and relaxing it with the learned potential PET-OMat", "space_group": "P2_1/m", "cell": {"a": 7.391, "b": 3.977, "c": 8.042, "beta": 110.7}, "sites": [["Rb", "2e", 0.1858, 0.25, 0.2819], ["U", "2e", 0.336, 0.25, 0.8028], ["O", "2e", 0.1313, 0.25, 0.8869], ["O", "2e", 0.5132, 0.25, 0.6873], ["O", "2e", 0.5571, 0.25, 0.0889], ["F", "2e", 0.8289, 0.25, 0.3897]]}}, "notes_on_the_results": {"notes": ["DFT reaches this structure both by itself and after a learned potential has taken the relaxation's first steps. No distortion of lower symmetry was looked for, except any that an order of spins or orbitals brings, so the crystal may be unstable against one.", "The crystal's relaxation moved far from the starting structure.", "Through its 5 O and 3 F, U shares edges with 6 U. That count leaves out Rb.", "The Rb₂U₂O₇ in the mixture lies 12 meV per atom below a measured form, which is in space group P2_1/c (COD 1529012).", "No moments survive from a start with parallel spins.", "The band gap is indirect, from Γ to a point near k = (0.48, 0.18, 0.03). The least direct gap lies at a point near k = (0.02, 0, 0.23). Here k is in the reciprocal axes of the conventional cell."]}, "run_times": {"relaxation_and_ground_state": ["The learned potential PET-OMat, first guess at the structure, which DFT may not use (12 atoms): 13 s on 4 vCPUs (AMD EPYC).", "r²SCAN single point, 4 runs (12 atoms): from 12 s (48 k-points, spin-polarised) to 20 s (200 k-points) on 4 vCPUs, summing to 66 s.", "r²SCAN relaxation, 3 runs (12 atoms): from 15 s (32 k-points, 2 steps) to 1.8 min (32 k-points, 17 steps) on 4 vCPUs, summing to 3.5 min.", "r²SCAN single point with band energies (12 atoms, 48 k-points, bands at 115 k-points): 4 s on 16 vCPUs (AMD EPYC).", "r²SCAN single point with band energies (12 atoms, 48 k-points, bands at 31 k-points): 9 s on 4 vCPUs (AMD EPYC).", "r²SCAN+SOC single point with band energies, 2 runs (12 atoms, 32 k-points): 9 s (bands at 14 k-points) and 9 s (with a search for the band edges over many further k-points) on 16 vCPUs (AMD EPYC).", "Together these used 26 vCPU-minutes."]}}